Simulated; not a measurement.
{"formula": "Ta2AuC", "space_group": "P6_3/mmc", "property": "Bader charges", "method": {"name": "r²SCAN, with Bader's analysis of the density", "program": "our DFT code", "known_error": "In our tests on over 100 crystals, our DFT code's and VASP's mean charges of an element differed by 0.01 e in the median, and by about 0.3 e at most, in perchlorates, where our DFT code's match a calculation with all the electrons."}, "notes": ["A Bader charge is not an oxidation state: in a salt it's usually smaller, and in an alloy it also counts how the atoms share the space.", "Our own script averages the atoms' charges, and gives any maximum of the density on a bond between two like atoms of a non-metal or metalloid to those atoms.", "Electrons between the atoms, as in an electride, count as an atom's unless the density has a maximum there.", "The values leave out spin–orbit coupling."], "values": {"mean_charges_e": {"Ta": 1.58, "Au": -1.09, "C": -2.07}, "mean_basin_volumes_Å3": {"Ta": 12.9, "Au": 22.1, "C": 11.1}}, "structure": {"cell": {"a": 3.14, "c": 13.8}, "sites": [["Ta", "4f", "1/3", "2/3", 0.5867], ["Au", "2c", "1/3", "2/3", 0.25], ["C", "2a", 0, 0, 0]], "relaxed_in": "r²SCAN", "starting_structure": "a calculated one, made by putting other elements into a structure from the Materials Project or the Crystallography Open Database and relaxing it with the learned potential PET-OMat"}, "ground_state": {"method": "r²SCAN", "program": "our DFT code", "energy_above_hull_meV_per_atom": 33, "magnetic_order": "none"}, "run_times": {"this_property": ["Our DFT code, r²SCAN single point with Bader charges (8 atoms, 1,024 k-points): 26 s on 4 vCPUs (Intel Xeon)."]}}